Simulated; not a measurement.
{"formula": "Ge3SiO8", "space_group": "P3_221", "property": "Seebeck coefficient against doping and temperature", "of": {"carriers": "electrons"}, "method": {"name": "Boltzmann equation at a constant relaxation time, on HSE06's bands with spin–orbit coupling, as our own script fitted them to its levels and r²SCAN's", "program": "The DFT code and BoltzTraP2 26.3.1", "known_error": "In our only tests with gaps over 1 eV in r²SCAN, on three oxides and TiCoSb, whose gaps reach 2.2 eV, it fell short of all 14 measured coefficients, typically by a third. Our checks add no k-points between the lines that a note describes, so a value can occasionally be off by several times what they show, above all where many bands cross near an edge, as in a supercell."}, "notes": ["Each mass is that of one parabolic band with as many electrons and the same conductivity or Seebeck coefficient.", "The values without an axis are for grains of all orientations side by side.", "While one sign of carrier conducts, the coefficient depends on how the relaxation time changes with energy, and not on its length. The second set of values has scattering in proportion to the density of states, which in doped crystals missed measurements by more, nearly always falling short, and sometimes had the wrong sign.", "The highest power factor is sought among the dopings of 10¹⁷ to 10²¹ per cm³ that give the coefficient the carriers' own sign, and leave the Fermi level within 0.5 eV of the gap.", "Doping only moves the Fermi level in the static crystal's bands, which is crude at 10²¹ per cm³. Phonon drag and polarons are left out, and whether the crystal can be so doped or so heated isn't calculated.", "The remaining notes are on the crystal's structure and ground state.", "The gap in r²SCAN is typically 20 to 30% too narrow, by our tests."], "caution": "Some of these results are doubtful; see the notes after them.", "values": {"net_doping_per_cm3": [1e+18, 1e+19, 1e+20, 1e+21], "seebeck_coefficient_microvolt_per_K": {"300 K": [-394, -204, -64, null], "600 K": [-484, -289, -118, null], "900 K": [-537, -341, -158, null]}, "seebeck_coefficient_with_scattering_by_density_of_states_microvolt_per_K": {"300 K": [-349, -163, -41, null], "600 K": [-436, -242, -81, null], "900 K": [-487, -292, -115, null]}, "seebeck_coefficient_by_axis_microvolt_per_K": {"a": {"300 K": [-394, -204, -64, null], "600 K": [-484, -288, -117, null], "900 K": [-537, -340, -157, null]}, "c": {"300 K": [-394, -204, -65, null], "600 K": [-485, -290, -118, null], "900 K": [-539, -342, -160, null]}}, "conductivity_over_relaxation_time_1e18_per_ohm_m_s": {"300 K": [0.06, 0.6, 5.7, null], "600 K": [0.058, 0.58, 5.6, null], "900 K": [0.057, 0.56, 5.5, null]}, "conductivity_over_relaxation_time_by_axis_1e18_per_ohm_m_s": {"a": {"300 K": [0.058, 0.58, 5.5, null], "600 K": [0.056, 0.56, 5.4, null], "900 K": [0.054, 0.54, 5.2, null]}, "c": {"300 K": [0.065, 0.64, 6.2, null], "600 K": [0.063, 0.63, 6.1, null], "900 K": [0.061, 0.61, 5.9, null]}}, "fermi_level_above_the_conduction_band_bottom_eV": {"300 K": [-0.05, 0.02, 0.16, null], "600 K": [-0.16, -0.04, 0.15, null], "900 K": [-0.29, -0.11, 0.12, null]}, "conductivity_mass_in_electron_masses": {"300 K": [0.47, 0.47, 0.5, null], "600 K": [0.48, 0.49, 0.5, null], "900 K": [0.5, 0.5, 0.52, null]}, "seebeck_mass_in_electron_masses": {"300 K": [0.46, 0.46, 0.47, null], "600 K": [0.46, 0.47, 0.47, null], "900 K": [0.47, 0.47, 0.47, null]}, "highest_power_factor_over_relaxation_time_1e10_W_per_m_K2_s": {"300 K": 2.8, "600 K": 7.8, "900 K": 14}, "doping_at_that_power_factor_per_cm3": {"300 K": 3e+19, "600 K": 8e+19, "900 K": 1e+20}, "seebeck_coefficient_at_that_power_factor_microvolt_per_K": {"300 K": -130, "600 K": -134, "900 K": -140}, "gap_of_these_bands_eV": 5.85}, "structure": {"cell": {"a": 9.944, "c": 5.6}, "sites": [["Ge", "3a", 0.2703, 0, "2/3"], ["Ge", "6c", 0.2274, 0.73, 0.0142], ["Si", "3a", 0.7774, 0, "2/3"], ["O", "6c", 0.0523, 0.7101, 0.109], ["O", "6c", 0.0579, 0.1987, 0.0944], ["O", "6c", 0.1476, 0.4494, 0.4339], ["O", "6c", 0.1943, 0.5485, 0.9233]], "relaxed_in": "r²SCAN", "starting_structure": "an ordered model of a disordered alloy, made by putting other elements into a structure from the Materials Project or the Crystallography Open Database and relaxing it with the learned potential PET-OMat"}, "ground_state": {"method": "r²SCAN", "program": "dft", "energy_above_hull_meV_per_atom": 51, "magnetic_order": "none"}, "notes_on_the_results": {"notes": ["The bands are r²SCAN's, corrected by a fit to HSE06's own levels at 33 k-points. Near the edges the fit misses a point that is left out of it by about 2 meV, on average.", "The bands have a gap of 5.85 eV, against a gap of 4.61 eV in r²SCAN with spin–orbit coupling.", "Within 0.3 eV of their bottom, the conduction bands have minima at Γ (one valley).", "The sums count the calculated bands' states within 1.2 eV of the band edges, with BoltzTraP2's limit on the Fermi function's argument (fd._FD_XMAX) set to 60. For the second set, our script finds the mean squared velocity at each energy in bins of 0.005 meV, on up to eight randomly shifted k-meshes.", "BoltzTraP2 interpolated the bands from 171 k-points that symmetry leaves distinct, and misses further points near the edges by about 1 meV. The crystal's lattice planes lie up to 8.6 Å apart, so each k-point near a band edge was put on a line of 16 across the zone, at right angles to those planes. As a check, the sums were repeated with lines of half as many, with other random shifts. That changes the given tables of Seebeck coefficients and conductivities by 1% or less, with a coefficient's size taken as at least 86 μV/K and at most 500.", "A null Seebeck coefficient at one doping is where the Fermi level would lie over 0.5 eV beyond the gap, which wasn't calculated."]}, "run_times": {"this_property": ["r²SCAN+SOC single point with band energies, 7 runs (36 atoms, 36 k-points): from 30 s (bands at 3 k-points) to 4.8 min (bands at 45 k-points) on 16 vCPUs, summing to 17 min.", "Gaussian-process model of a hybrid's correction to the bands, 3 runs: 1 s each on 4 vCPUs (AMD EPYC), summing to 3 s.", "HSE06+SOC single point with band energies, 5 runs (36 atoms, 9 k-points, bands at 6 k-points, light settings): 4.3 to 5.2 min each on 32 vCPUs (AMD EPYC), summing to 24 min.", "BoltzTraP2, band interpolation and Boltzmann transport, 2 runs (36 atoms, 58 bands): 48 s (90 irreducible k-points) and 61 s (171 irreducible k-points) on 4 vCPUs (AMD EPYC).", "BoltzTraP2, band interpolation and search for valleys (36 atoms, 58 bands, 42 irreducible k-points): 2 s on 4 vCPUs (AMD EPYC).", "Together these used 17 vCPU-hours."]}}